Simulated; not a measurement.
{"formula": "BaTiO3", "space_group": "P4mm", "property": "a dopant's or impurity's charge states, levels and formation energy", "of": {"defect": "interstitial Co"}, "series": ["Guests between the atoms in BaTiO3 (P4mm)", "Co between the atoms in different crystals"], "results": {"r²SCAN": {"method": {"name": "r²SCAN supercell at one k-point, searched from several starting structures in PBEsol, corrected for its size, and set against HSE06's band edges", "program": "VASP 6.6.1 for the supercells and the alignment of the band edges, and our DFT code for the host's permittivities, gap in HSE06 and competing phases, with our own scripts for the search, the relaxations and the size correction", "known_error": "As it's run here, against 10 measured levels of interstitials (all in Si or Ge), this method was 0.08 eV off on average, or 7% of the gap (18% at worst), where guessing mid-gap is 27% off. Any that it didn't find in the gap (2) count as at its edge. That passed our mark. The tests of the method as it's run here weren't blind: the calculation, and our rules for which values count, were refined after results on those cases had been seen, though nothing was fitted to them. Formation energies were checked only for 8 interstitial 3d metals in Si, and were 0.43 eV (16%) from measured ones on average, and mostly too low.", "formation_energies": "They are VASP's, and aren't shifted to our DFT code's, since no repeat in that code gave one. Only one of the host's elements is set by our DFT code's formation energy of the host. VASP's PAW files here are lighter, and on 247 binary compounds such files' formation energies differed from our DFT code's by 2% on average, but by up to 0.6 eV an ion in oxides."}, "values": {"stable_charges": null, "transition_levels": null, "formation_energy_with_fermi_level_at_valence_band_top_eV": null, "formation_energy_with_fermi_level_in_mid_gap_eV": null}}, "HSE06": {"method": {"name": "HSE06 supercell at one k-point, with the atoms relaxed from where r²SCAN left them after a search in PBEsol, and also from where the other hybrid did, and corrected for its size", "program": "Our DFT code, after the semilocal runs in VASP 6.6.1, with our own scripts for the search, the relaxations and the size correction", "known_error": "As it's run here, against 9 measured levels of interstitials (all in Si or Ge), this method was 0.13 eV off on average, or 12% of the gap (28% at worst), where guessing mid-gap is 26% off. Any that it didn't find in the gap (2) count as at its edge. That missed our pass mark, since it lacked over a fifth of the levels. It gave no value for 1 more. The tests of the method as it's run here weren't blind: the calculation, and our rules for which values count, were refined after results on those cases had been seen, though nothing was fitted to them."}, "values": {"stable_charges": null, "transition_levels": null}}, "DD-RSH-CAM": {"method": {"name": "DD-RSH-CAM supercell at one k-point, with the atoms relaxed from where r²SCAN left them after a search in PBEsol, and also from where the other hybrid did, and corrected for its size", "program": "Our DFT code, after the semilocal runs in VASP 6.6.1, with our own scripts for the search, the relaxations and the size correction", "known_error": "As it's run here, against 9 measured levels of interstitials (all in Si or Ge), this method was 0.23 eV off on average, or 20% of the gap (54% at worst), and mostly too high, where guessing mid-gap is 26% off. Any that it didn't find in the gap (2) count as at its edge. That missed our pass mark, since it lacked over a fifth of the levels. It gave no value for 1 more. The tests of the method as it's run here weren't blind: the calculation, and our rules for which values count, were refined after results on those cases had been seen, though nothing was fitted to them."}, "values": {"stable_charges": null, "transition_levels": null}}}, "agreement": "No functional gave this defect settled charges or levels, so there are none to compare. At a charge of +5 their spins differ, with a net moment of 0 μB in r²SCAN, 2 μB in HSE06 and 4 μB in DD-RSH-CAM. At a charge of +2 their spins differ, with a net moment of 1 μB in r²SCAN, 1 μB in HSE06 and 3 μB in DD-RSH-CAM. At a charge of +1 their spins differ, with a net moment of 0 μB in r²SCAN, 0 μB in HSE06 and 2 μB in DD-RSH-CAM.", "explaining_quantities": {"about": "These are for the first supercell, and the charges that came out stable, except those whose energy is only an estimate. Each functional relaxes from the last one's structure, and stops once it's predicted to gain under 8 meV more (16 in r²SCAN, after its first step), so distances may be a few hundredths of an Å off its own minimum, or still the last one's. One k-point can split bonds that should be equal, by as much as 6% for a soft centre in a narrow gap, and so a splitting of that size doesn't show a real distortion. A guest's move off its site may be false too. Orbitals are Kohn–Sham ones at the supercell's one k-point, which misses the band edges, and count from that functional's own valence-band top with no correction for the cell's charge, so they aren't transition levels. The nearest atoms needn't all be bonded.", "host_band_edges_on_r²SCAN's_structure_with_the_mean_potentials_aligned": {"r²SCAN": {"valence_band_top_eV": 0.0, "conduction_band_bottom_eV": 2.18}, "HSE06": {"valence_band_top_eV": -0.72, "conduction_band_bottom_eV": 2.58}}, "r²SCAN": {"moments_and_shares": "within VASP's atomic spheres", "by_charge": {"+4": {"is_settled": false, "nearest_atoms_Å": {"O": [1.77, 1.77, 1.77, 1.77]}, "largest_move_of_a_host_atom_Å": 0.59, "the_cell's_moment_μB": 3, "moment_on_the_guest_μB": 1.96, "highest_filled_orbital": {"eV": -0.48, "percent_on_the_guest": 2}, "lowest_empty_orbital": {"eV": 0.01, "percent_on_the_guest": 74}}, "+3": {"is_settled": false, "nearest_atoms_Å": {"O": [1.82, 1.82, 1.82, 1.82]}, "largest_move_of_a_host_atom_Å": 0.59, "the_cell's_moment_μB": 2, "moment_on_the_guest_μB": 1.59, "highest_filled_orbital": {"eV": -0.03, "percent_on_the_guest": 73}, "lowest_empty_orbital": {"eV": 1.11, "percent_on_the_guest": 76}}, "+2": {"is_settled": false, "nearest_atoms_Å": {"O": [1.85, 1.86, 1.91, 1.91]}, "largest_move_of_a_host_atom_Å": 0.55, "the_cell's_moment_μB": 1, "moment_on_the_guest_μB": 0.96, "highest_filled_orbital": {"eV": 0.88, "percent_on_the_guest": 79}, "lowest_empty_orbital": {"eV": 2.35, "percent_on_the_guest": 76}}, "+1": {"is_settled": false, "nearest_atoms_Å": {"O": [1.92, 1.92, 1.93, 1.94]}, "largest_move_of_a_host_atom_Å": 0.48, "the_cell's_moment_μB": 0, "highest_filled_orbital": {"eV": 1.84, "percent_on_the_guest": 79}, "lowest_empty_orbital": {"eV": 2.54, "percent_on_the_guest": 2}}}}, "HSE06": {"moments_and_shares": "Hirshfeld's and Voronoi's, in our DFT code", "by_charge": {"+5": {"is_settled": false, "nearest_atoms_Å": {"O": [1.76, 1.76, 1.76, 1.76]}, "largest_move_of_a_host_atom_Å": 0.63, "the_cell's_moment_μB": 2, "moment_on_the_guest_μB": 2.16, "highest_filled_orbital": {"eV": -0.4, "percent_on_the_guest": 0}, "lowest_empty_orbital": {"eV": 1.38, "percent_on_the_guest": 0}}, "+3": {"is_settled": false, "nearest_atoms_Å": {"O": [1.81, 1.81, 1.81, 1.81]}, "largest_move_of_a_host_atom_Å": 0.63, "the_cell's_moment_μB": 2, "moment_on_the_guest_μB": 1.69, "highest_filled_orbital": {"eV": -0.5, "percent_on_the_guest": 0}, "lowest_empty_orbital": {"eV": 2.91, "percent_on_the_guest": 72}}, "+2": {"is_settled": false, "nearest_atoms_Å": {"O": [1.85, 1.85, 1.9, 1.9]}, "largest_move_of_a_host_atom_Å": 0.57, "the_cell's_moment_μB": 1, "moment_on_the_guest_μB": 0.93, "highest_filled_orbital": {"eV": 0.34, "percent_on_the_guest": 61}, "lowest_empty_orbital": {"eV": 3.71, "percent_on_the_guest": 0}}, "+1": {"is_settled": false, "nearest_atoms_Å": {"O": [1.94, 1.94, 1.94, 1.95]}, "largest_move_of_a_host_atom_Å": 0.48, "the_cell's_moment_μB": 0, "highest_filled_orbital": {"eV": 1.77, "percent_on_the_guest": 78}, "lowest_empty_orbital": {"eV": 3.77, "percent_on_the_guest": 1}}}}, "DD-RSH-CAM": {"moments_and_shares": "Hirshfeld's and Voronoi's, in our DFT code", "by_charge": {"+5": {"is_settled": false, "nearest_atoms_Å": {"O": [1.8, 1.8, 1.81, 1.81]}, "largest_move_of_a_host_atom_Å": 0.7, "the_cell's_moment_μB": 4, "moment_on_the_guest_μB": 1.96, "highest_filled_orbital": {"eV": -0.56, "percent_on_the_guest": 0}, "lowest_empty_orbital": {"eV": 2.67, "percent_on_the_guest": 0}}, "+3": {"is_settled": false, "nearest_atoms_Å": {"O": [1.81, 1.81, 1.8, 1.81]}, "largest_move_of_a_host_atom_Å": 0.66, "the_cell's_moment_μB": 2, "moment_on_the_guest_μB": 1.96, "highest_filled_orbital": {"eV": -0.51, "percent_on_the_guest": 0}, "lowest_empty_orbital": {"eV": 4.36, "percent_on_the_guest": 47}}, "+2": {"is_settled": false, "nearest_atoms_Å": {"O": [1.94, 1.94, 1.94, 1.94]}, "largest_move_of_a_host_atom_Å": 0.61, "the_cell's_moment_μB": 3, "moment_on_the_guest_μB": 2.67, "highest_filled_orbital": {"eV": 0.22, "percent_on_the_guest": 19}, "lowest_empty_orbital": {"eV": 4.66, "percent_on_the_guest": 1}}, "+1": {"is_settled": false, "nearest_atoms_Å": {"O": [1.94, 1.94, 1.97, 1.97]}, "largest_move_of_a_host_atom_Å": 0.57, "the_cell's_moment_μB": 2, "moment_on_the_guest_μB": 2.64, "highest_filled_orbital": {"eV": 1.87, "percent_on_the_guest": 2}, "lowest_empty_orbital": {"eV": 4.79, "percent_on_the_guest": 0}}}}}, "structure": {"host": {"relaxed_in": "r²SCAN", "relaxed_by": "our DFT code", "cell": {"a": 3.972, "c": 4.113}, "sites": [["Ba", "1a", 0, 0, 0], ["Ti", "1b", 0.5, 0.5, 0.4818], ["O", "1b", 0.5, 0.5, 0.0394], ["O", "2c", 0.5, 0, 0.5223]], "starting_structure": "a measured one from the Crystallography Open Database"}, "defect_in_r²SCAN": {"supercell_vectors_Å": [[-3.972, -7.944, -4.113], [3.972, -7.944, 4.113], [-7.944, 3.972, 4.113]], "the_16_nearest_atoms_from_the_guest_by_charge_Å": {"+4, not settled": [["O", 0.0, 1.77, 0.04], ["O", 0.01, -1.77, 0.02], ["O", 1.77, 0.0, 0.04], ["O", -1.77, 0.0, 0.04], ["Ba", 0.01, 0.02, 2.57], ["Ba", -0.03, -0.02, -2.62], ["Ti", 2.08, 2.09, -0.16], ["Ti", -2.1, -2.09, -0.15], ["Ti", 2.09, -2.09, -0.18], ["Ti", -2.11, 2.09, -0.16], ["O", 1.94, 1.95, -1.97], ["O", -1.97, 1.97, -1.97], ["O", -1.97, -1.97, -1.97], ["O", 1.97, -1.97, -1.99], ["O", -1.95, -1.95, 2.1], ["O", 1.97, -1.98, 2.17]], "+3, not settled": [["O", 0.0, 1.82, 0.05], ["O", 0.01, -1.82, 0.03], ["O", 1.82, 0.0, 0.05], ["O", -1.82, 0.0, 0.04], ["Ba", 0.01, 0.02, 2.58], ["Ba", -0.03, -0.02, -2.6], ["Ti", 2.05, 2.06, -0.17], ["Ti", 2.06, -2.07, -0.18], ["Ti", -2.07, -2.06, -0.16], ["Ti", -2.07, 2.06, -0.17], ["O", 1.95, 1.95, -1.98], ["O", -1.98, 1.98, -1.98], ["O", -1.97, -1.98, -1.99], ["O", 1.98, -1.97, -2.0], ["O", -1.96, -1.95, 2.14], ["O", 1.98, -1.98, 2.2]], "+2, not settled": [["O", 1.85, 0.0, 0.06], ["O", -1.85, 0.0, 0.05], ["O", 0.01, -1.91, 0.03], ["O", 0.0, 1.91, 0.06], ["Ba", 0.01, 0.03, 2.55], ["Ba", -0.03, -0.02, -2.56], ["Ti", 2.0, 2.04, -0.15], ["Ti", 2.01, -2.04, -0.17], ["Ti", -2.03, -2.04, -0.14], ["Ti", -2.03, 2.04, -0.15], ["O", 1.94, 1.96, -1.97], ["O", -1.98, 1.99, -1.97], ["O", -1.98, -1.98, -1.98], ["O", 1.98, -1.98, -2.0], ["O", -1.96, -1.96, 2.17], ["O", 1.98, -1.98, 2.22]], "+1, not settled": [["O", 1.92, -0.02, 0.07], ["O", -0.05, 1.92, 0.08], ["O", -0.03, -1.93, 0.06], ["O", -1.93, -0.01, 0.07], ["Ba", -0.06, 0.0, 2.5], ["Ba", -0.09, -0.04, -2.51], ["Ti", 1.91, 1.96, -0.13], ["Ti", 1.92, -2.02, -0.14], ["Ti", -2.07, 1.98, -0.13], ["Ti", -2.08, -2.02, -0.12], ["O", 1.9, 1.94, -1.96], ["O", 1.93, -2.0, -1.98], ["O", -2.03, 1.96, -1.96], ["O", -2.03, -2.0, -1.97], ["O", 1.93, 1.97, 2.21], ["O", 1.93, -2.01, 2.22]]}}}, "notes": {"on all the methods": ["By its imaginary polar vibration the perfect crystal would distort at 0 K, and these numbers are for the undistorted form.", "Charges from +5 to +1 were calculated, in a supercell of 60 atoms whose images lie 9.8 Å apart. There, at one mean-value k-point, away from Γ, VASP relaxed 31 defect structures with PBEsol, and then, with r²SCAN, the best at each charge that the defect held. A relaxation stops, often at its first step in the second functional, once it is predicted to gain under 4 meV more in the first or 8 meV in the second (16 after its first step), and that gain is counted. One that runs out of steps may have up to 50 meV left. The size correction (after Kumagai and Oba) uses a static permittivity taken as 21 to over 200 by axis. In our DFT code's perturbation theory with r²SCAN a polar vibration is imaginary, at 130i cm⁻¹, so the crystal has no static permittivity of its own, and that vibration is taken as real and very soft.", "Only its likeliest places were calculated, so a lower one may have been missed.", "A guest that takes a host atom's site, and leaves that atom between the others, can count as this defect too, but the search often misses such forms. The values aren't compared with those of the two as separate defects, which may cost less.", "Only the nearest neighbours are listed, so longer bonds may be left out.", "Every value leaves out spin–orbit coupling, which in r²SCAN hardly changes the host's gap.", "The host was relaxed with its symmetry kept. On a coarser k-mesh that both codes took, VASP's gap with the supercell's PAW files differs from our DFT code's in HSE06 by −0.095 eV (−2.9%), and in DD-RSH-CAM by −0.104 eV (−2.4%). The conduction-band bottom is set by our DFT code's gap, so depths below it from VASP's cells would change by as much against VASP's own.", "DD-RSH-CAM's share of exact exchange comes from the electronic permittivity in r²SCAN, and wasn't made self-consistent. Fitted to the screening in the random-phase approximation on r²SCAN's bands, its inverse range is 1.45 Å⁻¹.", "The search can miss a lower structure. In the quickest 59 settled defects of a random sample, twelve further random starting structures at each charge that they held lowered the least energy at some Fermi level by over 0.1 eV in 8, in r²SCAN's first supercell, and by up to 1.3 eV (26% of that gap). This record's search had no such random structures.", "To scale any error here, 0.1 eV is 3% of this crystal's gap in HSE06. The tests and other runs of ours that the methods' notes cite mostly used earlier builds of the programs."], "on r²SCAN": ["The band edges are HSE06's, by our DFT code, 3.3 eV apart, with the top placed by VASP. Aligned by the mean electrostatic potential, HSE06's valence-band top lies 0.73 eV below r²SCAN's, and its conduction-band bottom 0.40 eV above r²SCAN's, whose gap is 2.18 eV with the supercell's settings. Unless it is said below, a deep level stays put while those edges move, so its depth changes by that edge's shift.", "The defect's levels aren't settled, since at a charge of +1 a run didn't finish or didn't settle.", "The study goes on without counting those runs of the defect, so none of the numbers below is settled. As the Fermi level rises through the gap, the defect's charge goes from +4 to +3, then +2, then +1, then 0. (+4/+3) lies 0.53 eV above the valence-band top and 2.78 eV below the conduction-band bottom. (+3/+2) lies 1.58 eV above the valence-band top and 1.72 eV below the conduction-band bottom. (+2/+1) lies 2.73 eV above the valence-band top and 0.57 eV below the conduction-band bottom. (+1/0) is shallow: no deeper state of its electron was found, and a hydrogen-like model with a calculated band mass of 0.67 free-electron masses binds it by under 0.01 eV.", "At a charge of +3, with two unpaired electrons and 79% of the atoms' spin on one Co, it has 4 O at 1.82 Å. At a charge of +2, with one unpaired electron and 87% of the atoms' spin on one Co, it has 4 O at 1.85 to 1.91 Å. At a charge of +4, with three unpaired electrons and 67% of the atoms' spin on one Co, it has 4 O at 1.77 Å. At a charge of +1, it has 4 O at 1.93 Å.", "Formation energy, not settled: 1.82 eV with the Fermi level in mid-gap (−3.60 eV at the valence-band top and 4.56 eV at the conduction-band bottom), under the conditions of growth that favour the defect most, with a chemical potential, counted from the element at 0 K, of 0.00 eV for Co, in equilibrium with elemental Co. Where the energy is below zero, the defect would form until it had moved the Fermi level.", "At a charge of +3 the defect can capture an electron from the conduction-band bottom, which frees 1.72 eV. Its luminescence isn't settled, since its levels aren't, so these numbers are only for information. The atoms then move, by 1.1 amu^½ Å in mass-weighted distance, and give 0.83 eV to phonons, so the emission peaks at 0.89 eV. Of that relaxation, 0.40 eV is the correction for the cell's size, mostly for the ions' polarisation beyond it. The motion and its forces are only those within the cell. By the forces that set off that motion, the phonons' mean energy is 71 meV, and so the Huang–Rhys factor is 12. That makes the band 0.57 eV wide at half its height in the cold, and 0.61 eV at 300 K. The two states' parabolas cross 0.24 eV up, which is the classical barrier to capture without light. Any error in HSE06's gap passes into these energies.", "At a charge of +1 at least one starting structure didn't settle, or moved atoms too far out for this cell, and is left out. Where Co has a partly filled d or f shell, its levels are less sure, since r²SCAN misplaces such a shell. At a charge of +5 a state with two unpaired electrons lay lowest in PBEsol, but had some of its charge in a band. So the one that was kept, with no unpaired electrons, may be an excited state, and that charge more stable than it seems. No run was made at a charge of 0, so a deeper state there isn't ruled out. No run was made at a negative charge, since the search stops where PBEsol shows no level of the defect's own for more electrons, so such a state isn't ruled out.", "The chemical potentials rest on energies at 0 K in r²SCAN, by our DFT code, of the elements, the host and any competing phases, each relaxed within its symmetry and searched for lower magnetic states in small cells. Those phases were picked from lists of known and predicted crystals by earlier calculations and learned potentials' estimates, so one may have been missed. Unmeasured cells that seem to be only the host with a little of the guest weren't counted."], "on HSE06": ["The defect's levels aren't settled, since at a charge of +1 a run didn't finish or didn't settle. The study goes on without counting those runs of the defect, so none of the numbers below is settled.", "Our DFT code then relaxed the perfect cell and nine of the defect's structures in HSE06, on the same lattice. The perfect cell's atoms moved by up to 0.03 Å, which gained 0.16 eV, and the defect's structures were given the same moves beforehand. The valence-band top and the gap of 3.35 eV are HSE06's by our DFT code for the crystal's own cell, whose atoms were relaxed likewise, but on a k-mesh and with its symmetry kept. That widened the gap by 0.04 eV.", "At each structure's end our DFT code searched for a lower electronic state, with the net spin free. The atoms were held in that search, so it can miss a state that is lower only once they have moved. For the states that count it found none more than 0.03 eV lower.", "At a charge of +5 the defect was also relaxed from the structure and spin that it has in DD-RSH-CAM, which gave no clearly lower state that it holds tightly. At a charge of +2 the defect was also relaxed from the structure and spin that it has in DD-RSH-CAM, which gave no clearly lower state that it holds tightly. At a charge of +1 the defect was also relaxed from the structure and spin that it has in DD-RSH-CAM, which gave no clearly lower state that it holds tightly.", "As the Fermi level rises through the gap, the defect's charge goes from +5 to +3, then +2, then +1, then 0. (+5/+3) lies 0.41 eV above the valence-band top and 2.94 eV below the conduction-band bottom. It takes more than one electron at once (negative U), and there the charge +4 lies 0.39 eV higher. (+3/+2) lies 1.52 eV above the valence-band top and 1.83 eV below the conduction-band bottom. (+2/+1) lies 2.95 eV above the valence-band top and 0.40 eV below the conduction-band bottom. (+1/0) is shallow: no deeper state of its electron was found, and a hydrogen-like model with a calculated band mass of 0.67 free-electron masses binds it by under 0.01 eV.", "Counting from the valence-band top, the study from r²SCAN's energies, in HSE06's gap of 3.31 eV on r²SCAN's structure, has (+4/+3) at 0.53 eV; (+3/+2) at 1.58 eV; (+2/+1) at 2.73 eV; (+1/0) shallow, under 0.01 eV from the conduction-band bottom by a hydrogen-like model.", "At a charge of +3, with two unpaired electrons and 84% of the atoms' spin on one Co, it has 4 O at 1.81 Å. At a charge of +2, with one unpaired electron and 88% of the atoms' spin on one Co, it has 4 O at 1.85 to 1.90 Å. At a charge of +5, with two unpaired electrons and 53% of the atoms' spin on one Co, it has 4 O at 1.76 Å. At a charge of +1, it has 4 O at 1.94 Å.", "The defect's own relaxation in HSE06 gained 0.48 eV at +5, 0.08 eV at +4, 0.05 eV at +3, 0.03 eV at +2 and 0.03 eV at +1.", "At a charge of +3 the defect can capture an electron from the conduction-band bottom, which frees 1.83 eV. Its luminescence isn't settled, since its levels aren't, so these numbers are only for information. The atoms then move, by 1.4 amu^½ Å in mass-weighted distance, and give 0.94 eV to phonons, so the emission peaks at 0.89 eV. Of that relaxation, 0.41 eV is the correction for the cell's size, mostly for the ions' polarisation beyond it. The motion and its forces are only those within the cell. By the forces that set off that motion, the phonons' mean energy is 74 meV, and so the Huang–Rhys factor is 13. That makes the band 0.62 eV wide at half its height in the cold, and 0.66 eV at 300 K. The two states' parabolas cross 0.21 eV up, which is the classical barrier to capture without light. Any error in HSE06's gap passes into these energies.", "At a charge of +1 at least one starting structure didn't settle, or moved atoms too far out for this cell, and is left out. Where Co has a partly filled d or f shell, its levels are less sure, since its starting structures and spins come from semilocal functionals, and a hybrid too can misplace such a shell. No run was made at a charge of 0, so a deeper state there isn't ruled out. No run was made at a negative charge, since the search stops where PBEsol shows no level of the defect's own for more electrons, so such a state isn't ruled out. At a charge of +5 the correction for the cell's size is −0.4 eV. It takes the charge as a point, and hasn't been tested here at so high a charge, so what rests on that state is less sure than usual."], "on DD-RSH-CAM": ["The defect's levels aren't settled, since at a charge of +1 a run didn't finish or didn't settle. The study goes on without counting those runs of the defect, so none of the numbers below is settled.", "Our DFT code then relaxed the perfect cell and eight of the defect's structures in DD-RSH-CAM, on the same lattice. The perfect cell's atoms moved by up to 0.04 Å, which gained 0.24 eV, and the defect's structures were given the same moves beforehand. The valence-band top and the gap of 4.31 eV are DD-RSH-CAM's by our DFT code for the crystal's own cell, whose atoms were relaxed likewise, but on a k-mesh and with its symmetry kept. That widened the gap by 0.05 eV. DD-RSH-CAM's share of exact exchange falls from 100% at short range to 18% at long range, which is the inverse of the crystal's electronic permittivity, and is half way between at 0.3 Å. Where a band edge is made of d levels whose shell isn't full, DD-RSH-CAM's gap can be far too wide: by 1 to 3 eV in the monoxides from MnO to NiO (Liu et al., 2020, J. Phys.: Condens. Matter 32, 015502). In our tests it is 0.7 eV too wide in TiO₂, whose shell is empty, and in LiCoO₂, whose cobalt has no moment, it is 6.5 eV where HSE06 gives 4.2.", "At each structure's end our DFT code searched for a lower electronic state, with the net spin free. The atoms were held in that search, so it can miss a state that is lower only once they have moved. At a charge of +5 the state that counts is that search's, with four unpaired electrons, and lies 3.93 eV below the state with no net spin from which the search began, which is part of its gain on relaxing. At a charge of +2 the state that counts is that search's, with three unpaired electrons, and lies 0.54 eV below the state with one unpaired electron from which the search began, which is part of its gain on relaxing. At a charge of +1 the state that counts is that search's, with two unpaired electrons, and lies 1.16 eV below the state with no net spin from which the search began, which is part of its gain on relaxing.", "At a charge of +2 the defect was also relaxed from the structure and spin that it has in HSE06, which gave no clearly lower state that it holds tightly. At a charge of +1 the defect was also relaxed from the structure and spin that it has in HSE06, which gave no clearly lower state that it holds tightly.", "As the Fermi level rises through the gap, the defect's charge goes from +5 to +3, then +2, then +1, then 0. (+5/+3) lies 0.84 eV above the valence-band top and 3.47 eV below the conduction-band bottom. It takes more than one electron at once (negative U), and there the charge +4 lies 0.82 eV higher. (+3/+2) lies 1.62 eV above the valence-band top and 2.69 eV below the conduction-band bottom. (+2/+1) lies 3.74 eV above the valence-band top and 0.58 eV below the conduction-band bottom. (+1/0) isn't settled: at a charge of 0, a further electron may well be held like the one before it, but this method can't show by how much. It isn't known whether the defect can turn negative.", "Counting from the valence-band top, the study from r²SCAN's energies, in HSE06's gap of 3.3 eV, has (+4/+3) at 0.53 eV; (+3/+2) at 1.58 eV; (+2/+1) at 2.73 eV; (+1/0) shallow, under 0.01 eV from the conduction-band bottom by a hydrogen-like model. That puts (+4/+3) 2.78 eV, (+3/+2) 1.72 eV and (+2/+1) 0.57 eV below HSE06's conduction-band bottom.", "At a charge of +3, with two unpaired electrons and 97% of the atoms' spin on one Co, it has 4 O at 1.81 Å. At a charge of +2, with three unpaired electrons and 88% of the atoms' spin on one Co, it has 4 O at 1.94 Å. At a charge of +5, with four unpaired electrons and 87% of the atoms' spin on one Co and two O, it has 4 O at 1.81 Å. At a charge of +1, with two unpaired electrons and 68% of the atoms' spin on one Co, it has 4 O at 1.94 to 1.97 Å.", "The defect's own relaxation in DD-RSH-CAM gained 4.32 eV at +5, 0.13 eV at +4, 0.09 eV at +3, 0.60 eV at +2 and 1.21 eV at +1.", "At a charge of +3 the defect can capture an electron from the conduction-band bottom, which frees 2.69 eV. Its luminescence isn't settled, since its levels aren't, so these numbers are only for information. The atoms then move, by 1.5 amu^½ Å in mass-weighted distance, and give 1.56 eV to phonons, so the emission peaks at 1.14 eV. Of that relaxation, 0.41 eV is the correction for the cell's size, mostly for the ions' polarisation beyond it. The motion and its forces are only those within the cell. By the forces that set off that motion, the phonons' mean energy is 83 meV, and so the Huang–Rhys factor is 19. That makes the band 0.85 eV wide at half its height in the cold, and 0.88 eV at 300 K. The two states' parabolas cross 0.21 eV up, which is the classical barrier to capture without light. Any error in DD-RSH-CAM's gap passes into these energies.", "At a charge of +1 at least one starting structure didn't settle, or moved atoms too far out for this cell, and is left out. Where Co has a partly filled d or f shell, its levels are less sure, since its starting structures and spins come from semilocal functionals, and a hybrid too can misplace such a shell. At a charge of +5 the correction for the cell's size is 0.3 eV. It takes the charge as a point, and hasn't been tested here at so high a charge, so what rests on that state is less sure than usual.", "No charge more positive than +5 was calculated, though it may reach one, so a level may be missing, and the formation energy too high."]}, "run_times": ["HSE06 single point, with a search for lower states, in our DFT code (60 atoms): 20 s on one H200.", "HSE06 relaxation, with a search for lower states, in our DFT code (60 atoms): 17 s on one H200.", "HSE06 band edges of the host in our DFT code (5 atoms): 8 s on 16 vCPUs (AMD EPYC).", "HSE06 relaxation of the host's own cell in our DFT code (5 atoms): 14 s on 8 vCPUs (AMD EPYC).", "HSE06 band edges of the host in our DFT code (5 atoms): 40 s on 8 vCPUs (Intel Xeon).", "HSE06 relaxation, with a search for lower states, in our DFT code, 9 runs (61 atoms): 782 to 2,993 s each on 8 vCPUs (AMD EPYC, Intel Xeon).", "DD-RSH-CAM single point, with a search for lower states, in our DFT code (60 atoms): 43 s on one H200.", "DD-RSH-CAM relaxation, with a search for lower states, in our DFT code (60 atoms): 17 s on one H200.", "DD-RSH-CAM band edges of the host in our DFT code (5 atoms): 9 s on 16 vCPUs (AMD EPYC).", "DD-RSH-CAM relaxation of the host's own cell in our DFT code (5 atoms): 21 s on 8 vCPUs (AMD EPYC).", "DD-RSH-CAM band edges of the host in our DFT code (5 atoms): 21 s on 8 vCPUs (AMD EPYC).", "DD-RSH-CAM relaxation, with a search for lower states, in our DFT code, 9 runs (60 to 61 atoms): 994 to 14,878 s each on 8 vCPUs (AMD EPYC, Intel Xeon).", "HSE06 single point, with a search for lower states, in our DFT code (61 atoms): 2,367 s on 8 vCPUs (Intel Xeon).", "DD-RSH-CAM single point, with a search for lower states, in our DFT code (61 atoms): 851 s on 8 vCPUs (AMD EPYC)."]}